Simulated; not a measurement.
{"formula": "LiTlHPO3", "space_group": "C2", "property": "refractive index and optical absorption", "method": {"name": "r²SCAN+rVV10 by independent particles, moved to HSE06's gap, without excitons, local fields, phonons or spin–orbit coupling", "program": "dft", "known_error": "In our tests on 54 crystals with direct gaps over 1.2 eV, it missed the refractive index measured below the gap by 3% on average, while Abbe numbers were about a quarter too high, and absorption near the edge was often only half the measured."}, "notes": ["Local fields would lower the index and the absorption most for light polarised perpendicular to its layers. In our tests on four layered semiconductors, that index less the one within the layers was 0.2 to 0.6 too high, so a large birefringence may be half the real one, and a small one many times too small or of the wrong sign.", "The onsets share the error of HSE06's gap. In our tests on 56 compounds of Tl, Pb or Bi, HSE06 without spin–orbit coupling missed the measured gap by 0.5 eV on average, and was usually too wide.", "Coordinates of k are in the reciprocal axes of the conventional cell.", "The remaining notes are on the crystal's structure and ground state.", "The gap in r²SCAN+rVV10 is typically 20 to 30% too narrow, by our tests.", "With spin–orbit coupling a gap in r²SCAN+rVV10 is usually too narrow, so it needn't be nearer the real one than the gap without."], "caution": "Some of these results are doubtful; see the notes after them.", "values": {"refractive_index_at_long_wavelengths": 1.85, "electronic_permittivity": 3.44, "refractive_index_at_589_nm": 1.9, "refractive_index_at_589_nm_by_polarisation": {"along b": 1.88, "at 12° from a": 1.9, "at 12° from c": 1.92}, "birefringence_at_long_wavelengths": 0.034, "birefringence_at_589_nm": 0.042, "abbe_number": 28, "onset_of_direct_absorption_at_1_per_μm_eV": 5.28, "onset_above_band_gap_eV": 0.14, "onset_of_direct_absorption_at_10_per_μm_eV": 5.3, "direct_absorption_at_589_nm_per_μm": 0, "efficiency_of_an_ideal_solar_cell_0.5_μm_thick_by_direct_absorption_percent": 0.0}, "structure": {"cell": {"a": 14.194, "b": 5.006, "c": 5.317, "beta": 90.73}, "sites": [["Li", "4c", 0.2483, 0, 0.1843], ["Tl", "4c", 0.0891, 0.0319, 0.7497], ["H", "4c", 0.0568, 0.6013, 0.2177], ["P", "4c", 0.1429, 0.4919, 0.3083], ["O", "4c", 0.1362, 0.1904, 0.268], ["O", "4c", 0.1494, 0.5633, 0.5871], ["O", "4c", 0.2202, 0.6218, 0.1512]], "relaxed_in": "r²SCAN+rVV10", "starting_structure": "a measured one from the Crystallography Open Database"}, "ground_state": {"method": "r²SCAN+rVV10", "program": "dft", "energy_above_hull_meV_per_atom": 1, "magnetic_order": "none"}, "notes_on_the_results": {"notes": ["Every transition is moved up by 0.72 eV, which makes the least direct gap 5.28 eV, as in HSE06. The band gap in HSE06 is 5.14 eV, and without phonons nothing is absorbed between the two.", "The transition across r²SCAN+rVV10's least direct gap, at a point near k = (0.56, 0, 0.37), is allowed: its Kane energy 2|p|²/m is 2.70 eV, as a mean over polarisations.", "The polarisations' onsets lie close together: their spread, from where one reaches 1 per μm to where all do, is 0.03 eV.", "Up to 12 eV, the mean ε₂, smoothed, has peaks of 5.2 at 5.8 eV and 2.6 at 11.1 eV.", "Spin–orbit coupling, which is left out, narrows the least direct gap by 0.39 eV, and may move the onsets by as much."]}, "run_times": {"this_property": ["HSE06 single point with band energies (14 atoms, 36 k-points, bands at 9 k-points): 23 s on 16 vCPUs (AMD EPYC).", "r²SCAN+rVV10 single point with independent-particle optics, 2 runs (14 atoms, 100 k-points): 40 s (1 k-point for the optics, 27 empty bands) and 4.1 min (42 empty bands) on 4 vCPUs (AMD EPYC).", "Together these used 25 vCPU-minutes."]}}